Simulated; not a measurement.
{"formula": "VMnB2", "space_group": "Pnma", "property": "electric field gradients and quadrupole couplings", "method": {"name": "r²SCAN", "program": "dft", "known_error": "In our tests on 74 crystals, none a known magnet or with a U, 83 quadrupole couplings lay typically 10% from the measured ones, but small ones can be far off, and in four salts with nearly degenerate d orbitals Fe's Mössbauer splittings were mostly 1.6 to 3 times too large."}, "notes": ["The gradients are for atoms at rest. Vzz is the tensor's principal value of largest size. A coupling is the size of eQVzz/h, for the isotope's tabulated quadrupole moment Q (Stone, IAEA, INDC(NDS)-0833, 2021). A site's number counts its element's sites in the structure's order.", "The remaining notes are on the crystal's structure and ground state.", "r²SCAN can give a metal moments that are too large, or that the real one lacks, and can choose the wrong order."], "caution": "Some of these results are doubtful; see the notes after them.", "values": {"sites": {"V": {"Vzz_1e21_V_per_m2": 4.57, "asymmetry": 0.2, "isotope": "51V", "quadrupole_coupling_size_MHz": 5.74, "highest_NQR_line_MHz": 1.22}, "Mn": {"Vzz_1e21_V_per_m2": 4.51, "asymmetry": 0.41, "isotope": "55Mn", "quadrupole_coupling_size_MHz": 36.0, "highest_NQR_line_MHz": 10.5}, "B1": {"Vzz_1e21_V_per_m2": 0.72, "asymmetry": 0.89, "isotope": "11B", "quadrupole_coupling_size_MHz": 0.705, "highest_NQR_line_MHz": 0.397}, "B2": {"Vzz_1e21_V_per_m2": 0.61, "asymmetry": 0.24, "isotope": "11B", "quadrupole_coupling_size_MHz": 0.594, "highest_NQR_line_MHz": 0.3}}}, "structure": {"cell": {"a": 5.99, "b": 2.938, "c": 8.069}, "sites": [["V", "4c", 0.1333, 0.25, 0.125], ["Mn", "4c", -0.0118, 0.25, 0.6138], ["B", "4c", 0.1515, 0.25, 0.8339], ["B", "4c", 0.2556, 0.25, 0.4255]], "relaxed_in": "r²SCAN", "starting_structure": "a guess, made by putting other elements into a known structure and scaling its cell"}, "ground_state": {"method": "r²SCAN", "program": "dft", "energy_above_hull_meV_per_atom": 237, "magnetic_order": "antiferromagnetic"}, "notes_on_the_results": {"notes": ["By Löwdin's projections, B1's p orbital along the axis of Vzz holds 0.90 electrons, and the two across it 0.93 each on average; B2's p orbital along the axis of Vzz holds 0.91 electrons, and the two across it 0.94 each on average. These counts move charge from anions to cations, so they compare only between sites with like neighbours, and to about 0.03 electron. In our tests an imbalance of under 0.2 electron followed the gradient poorly.", "At V and Mn, a coarser mesh of k-points may change the gradient by up to a quarter, or by 0.04 × 10²¹ V/m² where it is small.", "The gradients are those of the magnetic state, whose order, uneven filling of the orbitals or slight distortion can give a site a gradient or an asymmetry that the structure's symmetry forbids. Where it makes a site's atoms differ, the largest is given. Vzz runs from ±0.64 to 0.72 at B1, from +0.51 to +0.61 at B2, from +4.42 to +4.57 at V and from +4.05 to +4.51 at Mn. An NQR line leaves out the hyperfine field of that order, which would split it.", "Where the asymmetry is near 1, Vzz's sign and axis say little.", "The remaining notes are on the crystal's structure and ground state.", "In its magnetic order, a distortion strains the crystal by up to 0.7% and shifts atoms by up to 0.03 Å, which is averaged out in the structure that is given."]}, "run_times": {"this_property": ["r²SCAN single point with electric field gradients, 2 runs (32 atoms, spin-polarised): 2.6 min (180 k-points) and 6.0 min (384 k-points) on 16 vCPUs (Intel Xeon).", "r²SCAN single point (32 atoms, 400 k-points, spin-polarised): 10 min on 16 vCPUs (Intel Xeon).", "Together these used 5.0 vCPU-hours."]}}